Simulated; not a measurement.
{"formula": "Sc4SeS5", "space_group": "C2/m", "property": "point defect", "of": {"defect": "N on Se's site"}, "method": {"name": "r²SCAN supercell at one k-point, searched from several starting structures in PBEsol, corrected for its size, and set against HSE06's band edges", "program": "VASP 6.6.1, with our DFT code for the band edges and the permittivity, and pydefect 0.10.1 for the correction", "known_error": "Twenty-four acceptors' levels were 0.26 eV from measured ones on average, and mostly too deep, and localised holes were up to 0.8 eV too deep; formation energies were 0.5 eV off for Schottky and Frenkel pairs, nearly all in halides, and a like calculation of neutral oxygen vacancies was 0.8 eV off."}, "notes": ["Charges from +1 to −1 were calculated, in a supercell of 50 atoms whose images lie 9.8 Å apart. There, at one mean-value k-point, away from Γ, VASP relaxed nine defect structures with PBEsol, and then, with r²SCAN, the best at each charge that the defect held. A relaxation stops, often at its first step in the second functional, once it is predicted to gain under 4 meV more in the first or 8 meV in the second, and that gain is counted. One that runs out of steps may have up to 50 meV left. The size correction (after Kumagai and Oba) uses a static permittivity of 14 to 21 by axis, from our DFT code's perturbation theory with r²SCAN. That functional gives this crystal a direct gap of only 0.44 eV, so the permittivity is a rough one, from a coarse k-mesh that avoids the points of high symmetry.", "Only the nearest neighbours are listed, so longer bonds may be left out."], "caution": "Some of these results are doubtful; see the notes after them.", "values": {"host_band_gap_eV": 0.99, "stable_charges": [0, -1], "further_charges_may_be_stable": true, "transition_levels": [{"charges": "0/-1", "above_valence_band_eV": 0.11, "below_conduction_band_eV": 0.88, "kind": "hole localised at the defect"}], "formation_energy_with_fermi_level_at_valence_band_top_eV": {"+1": 3.48, "0": 2.51, "-1": 2.62}, "formation_energy_with_fermi_level_in_mid_gap_eV": 2.12, "growth_for_these_energies": {"favours_the_defect": "most", "chemical_potentials_from_elements_at_0_K_eV": {"N": -1.03, "Se": -1.06}, "in_equilibrium_with": ["the phases into which the crystal would decompose, in its place", "N₂ gas at 1000 K and 1 bar", "solid Sc₂Se₃ from the Materials Project", "solid ScN from the Materials Project"]}, "unpaired_electrons": {"0": 1, "-1": 0}}, "structure": {"cell": {"a": 16.132, "b": 3.732, "c": 7.65, "beta": 105.49}, "sites": [["Sc", "4i", 0.1809, 0, 0.1175], ["Sc", "4i", 0.495, 0, 0.7297], ["Se", "2a", 0, 0, 0], ["S", "2c", 0, 0, 0.5], ["S", "4i", 0.3386, 0, 0.1343], ["S", "4i", 0.3379, 0, 0.674]], "relaxed_in": "r²SCAN", "starting_structure": "a calculated one from the Alexandria database"}, "ground_state": {"method": "r²SCAN", "program": "our DFT code", "energy_above_hull_meV_per_atom": 95, "magnetic_order": "none"}, "notes_on_the_results": {"notes": ["Aligned by the mean electrostatic potential, HSE06's valence-band top lies 0.28 eV below r²SCAN's, and its conduction-band bottom 0.27 eV above r²SCAN's, whose gap is 0.45 eV with the supercell's settings. Unless it is said below, a deep level stays put while those edges move, so its depth changes by that edge's shift.", "At the level (0/−1) the hole is localised on a pair of S that were 3.48 Å apart. Its energy is taken from the orbital that it empties, in the distorted cell with that orbital filled, since r²SCAN would spread it out, and moves with the valence-band top from r²SCAN to HSE06. It isn't known whether the defect can turn positive, since no starting structure put a second hole into the first one's distortion.", "At a charge of −1, it has 5 Sc at 2.14 to 2.76 Å, where Se had 6 Sc at 2.77 to 2.82 Å (of which 1 Sc is now 3.30 Å away), and lies 0.3 Å off the site, and 2 Sc atoms have moved 0.6 to 0.7 Å towards the defect's site. At a charge of 0 the defect has the localised hole. It is shared by two S, which close from 3.48 to 3.12 Å and hold 37% and 26% of its orbital.", "These energies put the crystal 95 meV per atom above its competing phases of other formulas, so it is taken as level with them, which narrows the chemical potentials' range or fixes them.", "These further numbers aren't settled. The distortion that traps the hole costs 0.60 eV, so that its light would peak at 0.28 eV.", "Whether the perfect crystal traps a hole as deeply isn't known.", "N₂ is taken as no richer than at 1000 K and 1 bar, and all else is at 0 K. No growth is in equilibrium with so unstable a crystal. Its own atoms' chemical potentials are on average 0.10 eV higher than those that are used, and one element's may be many times that, which would shift the formation energies, but not the levels.", "The remaining notes are on the crystal's structure and ground state.", "In r²SCAN, a gap as narrow as this crystal's is often half the real one, or less."]}, "run_times": {"this_property": ["Our DFT code, r²SCAN single point (10 atoms, 36 k-points): 7 s on 4 vCPUs (AMD EPYC).", "Our DFT code, HSE06 single point with band energies (10 atoms, 80 k-points, bands at 2 k-points): 2.3 min on 16 vCPUs (AMD EPYC).", "Our DFT code, r²SCAN single point with band energies (10 atoms, 96 k-points, bands at 4 k-points): 12 s on 4 vCPUs (AMD EPYC).", "Our DFT code, r²SCAN DFPT permittivity and Born charges with their ground state (10 atoms, 36 k-points): 82 s on 16 vCPUs (AMD EPYC).", "Our DFT code, r²SCAN DFPT Γ-point phonons with their ground state (10 atoms, 36 k-points): 5.0 min on 16 vCPUs (AMD EPYC).", "pydefect, finite-size charge corrections, 16 runs: 2 to 3 s each on 4 vCPUs, summing to 47 s.", "Its runs, timed or not, include those on the perfect crystal, and any on an element, but not those behind its hull of competing phases."]}}